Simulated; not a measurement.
{"material": "amorphous SiO₂/largely crystalline HfO₂ with an oxide layer of 50% Mg and 50% V, at 3.6×10¹⁴ cations/cm²", "family": "thinner and thicker dipole layers between amorphous silica and largely crystalline hafnia", "design": {"dopant": "V", "codopant": "Mg", "share": 50, "cations": 4}, "added_cations_1e14_per_cm2": {"Mg": 1.81, "V": 1.81}, "method": "Learned potentials made this structure. NEP89 quenched the two films, and PET-MAD relaxed them, and then, with every mass set to 25 u, melted the middle of the stack at 5000 K, held it at 3200 K for 4.5 ps, cooled it to 1400 K in 9 ps and then to 100 K, and relaxed it. r²SCAN at 500 eV (PAW, Γ point, dipole correction) then relaxed it for up to 12 steps, towards 0.12 eV/Å. Atoms tagged 0 stayed where the potentials put them, and those tagged 2 moved as one body. The undoped stacks' and crystalline oxides' values were calculated beforehand in the DFT code, with the same PAW files. A threshold shift is the vacuum step of a blank, which is the same stack with a layer of HfO₂, less this stack's. The blank's layer has as many cations as this one. What HSE06 adds to the blank is taken from a blank with eight. No cell was tested for whether bonds still join the silica to the hafnia.", "check_against_measurements": "At this dose the method failed its check. With La, Al and Y, mean shifts from the blank were 0.165 V off, where predicting no shift gives 0.166, though the three came out in the measured order. From the stack with no layer, which wasn't the check's zero, they were 0.05 V off. The measured values were interpolated or scaled from other doses, and the other elements and quantities are unchecked at this one. Measured with Mg alone, in other stacks: −0.2 V (Ritzenthaler et al., ICICDT 2015) and −0.5 V (Sato et al., VLSI Symposium 2008), both at unknown doses. No measured shift was compared for V.", "limits": "There is no silicon channel, gate metal or fixed charge, and the layer was put at the interface by hand. The potentials have no explicit long-range electrostatics. PET-MAD's energies favour large dipoles more than r²SCAN's do, so it probably exaggerates differences between layers. The slab's free faces can set its gap. The melt's height is fixed by an assumed volume for each oxide, which the added thickness mostly repeats.", "note": "This is one small glass. Its step scatters from glass to glass by 0.6 to 1.2 V, depending on the layer, so only the mean of many is a prediction. A state's shares are as the DFT code divides it among the atoms, and another division would give other shares.", "zero_of_the_shifts": "The blank only adds HfO₂ to HfO₂, which should shift nothing, yet its vacuum step lies 0.21 ± 0.05 V from that of the stack with no layer, for an unknown cause. So the zero of these shifts is unsure by about that much, and those from the blank were mostly more negative than the measured ones. This layer's mean shift is negative from the blank and positive from the stack with no layer, so the calculation doesn't show which way it moves a threshold.", "threshold_shift_of_all_cells_V": {"mean": -0.188, "standard_error": 0.069, "cells": 125, "mean_from_the_stack_with_no_layer": 0.022}, "r2SCAN": {"vacuum_step_hafnia_less_silica_eV": -2.065, "slab_gap_eV": 2.327, "highest_filled_state_shares": {"O": 0.96, "Si": 0.02, "Hf": 0.0, "Mg": 0.01, "V": 0.01}, "lowest_empty_state_shares": {"O": 0.28, "Si": 0.0, "Hf": 0.04, "Mg": 0.0, "V": 0.68}, "threshold_shift_V": 0.359, "largest_force_left_eV_per_angstrom": 0.11, "dopants": {"Mg": {"effective_coordination_number": 4.14, "oxygen_bond_angstrom": 2.006, "share_of_its_oxygens_on_Si": 0.67, "share_of_its_oxygens_on_Hf": 0.67}, "V": {"effective_coordination_number": 3.71, "oxygen_bond_angstrom": 1.709, "share_of_its_oxygens_on_Si": 0.25, "share_of_its_oxygens_on_Hf": 0.5}}, "Si_O_Si_bridges": 41, "oxygens_on_one_Si": 14, "O_O_bonds": 0}, "structure_from_the_learned_potentials": {"cell_angstrom": [10.5, 10.5, 28.0], "elements": "O O O O O Si Si O Si Si Si Si O O O O O O Si O O O Si O Si Si O Si Si O O O O O O Si O O O O Si O O O O Si Si Si O O O Si Si Si O O O O O O O Si O O O Si O O Si Si O O Hf Hf O Hf Hf O Hf O O O O O Hf O O O O Hf O O Hf Hf Hf Hf Hf O Hf O O Hf Hf O O O O O O O O Hf O O Hf O Hf O O O O O Hf O O Hf O O O O O Hf O O O O Hf O Hf O O O Hf O Mg O O O Mg O O O O V V", "tags": "11100010101011010011110001001100010111001110101101010011110111000111000021212112221112111112212111112221211122222222222121111112212221112112122211111111111", "positions_angstrom": [[7.155, 0.631, 9.753], [0.985, 8.089, 9.288], [7.434, 7.672, 14.499], [3.056, 2.138, 5.405], [9.836, 2.84, 7.698], [6.588, 8.017, 8.655], [0.887, 8.307, 15.43], [6.633, 6.939, 7.451], [2.59, 8.253, 9.314], [5.746, 5.693, 6.963], [7.209, 4.02, 12.273], [9.728, 3.36, 6.144], [9.368, 10.102, 10.611], [7.886, 3.461, 16.878], [7.892, 8.933, 8.5], [5.397, 0.748, 11.823], [4.562, 0.267, 6.573], [6.863, 2.815, 7.638], [8.037, 6.576, 10.992], [4.736, 6.647, 14.352], [7.222, 2.522, 11.676], [6.799, 7.344, 10.185], [1.737, 2.535, 6.239], [1.404, 1.349, 7.315], [3.181, 6.99, 6.818], [0.394, 6.687, 9.845], [0.522, 5.616, 8.647], [4.098, 9.515, 7.439], [7.157, 9.158, 15.005], [0.352, 3.33, 14.221], [2.936, 9.624, 8.591], [5.341, 8.984, 8.328], [10.031, 4.957, 6.269], [9.9, 1.614, 12.262], [1.696, 6.51, 6.417], [0.057, 0.648, 11.115], [3.176, 8.183, 10.807], [1.281, 6.392, 11.205], [3.284, 7.019, 8.453], [5.412, 4.876, 8.324], [5.497, 0.434, 13.418], [0.453, 1.616, 9.837], [7.652, 4.998, 11.071], [1.871, 3.975, 7.007], [5.468, 1.803, 14.369], [6.883, 3.196, 6.043], [8.851, 6.988, 14.12], [4.496, 5.401, 13.318], [3.531, 8.483, 6.316], [3.804, 5.912, 11.949], [0.426, 2.668, 5.283], [2.656, 7.037, 11.847], [5.512, 3.273, 8.438], [0.095, 1.511, 8.271], [9.327, 6.819, 10.081], [9.321, 9.431, 18.9], [8.604, 6.852, 12.51], [10.215, 7.898, 14.409], [6.562, 4.777, 5.914], [2.14, 1.66, 18.54], [6.888, 10.172, 13.751], [8.458, 10.242, 9.273], [9.449, 0.382, 8.173], [4.343, 6.039, 6.238], [8.344, 2.953, 5.436], [6.314, 1.574, 10.752], [5.426, 2.638, 9.908], [2.571, 7.84, 13.25], [0.892, 5.282, 7.109], [4.426, 1.811, 6.196], [4.299, 2.592, 7.619], [5.72, 2.302, 5.348], [7.33, 1.799, 22.287], [0.353, 2.751, 18.569], [2.077, 0.656, 22.706], [0.411, 8.183, 18.663], [3.829, 1.806, 22.286], [5.349, 9.395, 18.983], [9.187, 0.147, 17.28], [2.074, 5.91, 22.714], [0.327, 3.059, 20.708], [9.077, 8.349, 22.656], [1.98, 7.134, 15.871], [9.155, 1.61, 18.866], [3.75, 2.834, 18.582], [5.582, 0.656, 22.71], [5.488, 4.38, 18.771], [7.087, 6.055, 17.335], [4.055, 1.477, 16.901], [7.453, 2.613, 18.636], [9.042, 4.212, 19.035], [0.325, 5.585, 20.9], [3.825, 7.06, 22.284], [2.113, 0.498, 16.605], [9.078, 9.717, 21.177], [9.012, 5.137, 17.032], [3.683, 8.19, 18.616], [5.609, 4.176, 15.939], [3.852, 2.909, 15.213], [10.379, 6.543, 17.661], [9.075, 5.908, 22.717], [0.326, 1.802, 22.287], [5.578, 9.72, 21.181], [5.529, 1.775, 18.868], [5.577, 5.912, 22.713], [2.062, 9.41, 19.043], [4.388, 6.624, 17.331], [2.041, 4.215, 19.072], [7.33, 0.334, 20.889], [5.576, 3.098, 22.661], [9.078, 3.094, 22.669], [2.076, 9.723, 21.178], [2.074, 8.351, 22.65], [0.326, 8.311, 20.697], [7.328, 7.056, 22.286], [0.326, 0.338, 20.891], [9.077, 4.466, 21.194], [7.336, 3.057, 20.708], [5.573, 8.352, 22.656], [8.416, 9.508, 15.895], [3.828, 8.312, 20.698], [3.241, 4.007, 16.889], [1.837, 5.476, 17.361], [3.559, 9.367, 16.916], [0.352, 4.113, 17.041], [5.462, 0.128, 17.469], [2.405, 1.605, 15.024], [7.332, 8.306, 20.7], [3.826, 5.584, 20.901], [3.48, 4.333, 13.966], [3.83, 0.338, 20.894], [5.577, 4.472, 21.192], [2.079, 3.097, 22.661], [5.756, 9.181, 15.865], [2.139, 6.876, 18.77], [8.861, 1.655, 14.978], [0.325, 7.058, 22.283], [0.3, 1.295, 16.973], [3.83, 8.261, 15.013], [9.076, 0.651, 22.707], [7.268, 0.916, 17.268], [7.329, 5.584, 20.9], [2.074, 4.47, 21.19], [3.829, 3.059, 20.704], [2.403, 9.853, 12.991], [1.891, 9.514, 14.92], [9.039, 5.752, 15.136], [0.434, 9.153, 16.797], [7.167, 2.815, 15.167], [8.152, 3.783, 13.578], [4.246, 9.923, 13.76], [1.307, 10.388, 11.659], [5.846, 4.603, 12.911], [9.57, 2.544, 13.719], [5.601, 5.32, 17.25]]}, "structure_after_r2SCAN": {"cell_angstrom": [10.5, 10.5, 28.0], "elements": "O O O O O Si Si O Si Si Si Si O O O O O O Si O O O Si O Si Si O Si Si O O O O O O Si O O O O Si O O O O Si Si Si O O O Si Si Si O O O O O O O Si O O O Si O O Si Si O O Hf Hf O Hf Hf O Hf O O O O O Hf O O O O Hf O O Hf Hf Hf Hf Hf O Hf O O Hf Hf O O O O O O O O Hf O O Hf O Hf O O O O O Hf O O Hf O O O O O Hf O O O O Hf O Hf O O O Hf O Mg O O O Mg O O O O V V", "tags": "11100010101011010011110001001100010111001110101101010011110111000111000021212112221112111112212111112221211122222222222121111112212221112112122211111111111", "positions_angstrom": [[7.067, 0.617, 9.682], [0.94, 8.087, 9.268], [7.205, 7.549, 14.338], [3.056, 2.138, 5.405], [9.836, 2.84, 7.698], [6.588, 8.017, 8.655], [0.674, 8.154, 15.338], [6.633, 6.939, 7.451], [2.551, 8.249, 9.295], [5.746, 5.693, 6.963], [7.104, 3.93, 12.189], [9.728, 3.36, 6.144], [9.27, 10.156, 10.616], [7.564, 3.318, 16.773], [7.892, 8.933, 8.5], [5.252, 0.653, 11.724], [4.562, 0.267, 6.573], [6.863, 2.815, 7.638], [7.953, 6.464, 10.916], [4.55, 6.465, 14.297], [7.123, 2.392, 11.699], [6.746, 7.307, 10.162], [1.737, 2.535, 6.239], [1.404, 1.349, 7.315], [3.181, 6.99, 6.818], [0.326, 6.687, 9.814], [0.522, 5.616, 8.647], [4.098, 9.515, 7.439], [6.936, 9.02, 14.893], [0.195, 3.318, 14.265], [2.936, 9.624, 8.591], [5.341, 8.984, 8.328], [10.031, 4.957, 6.269], [9.872, 1.642, 12.25], [1.696, 6.51, 6.417], [-0.008, 0.663, 11.095], [3.09, 8.147, 10.809], [1.181, 6.347, 11.171], [3.284, 7.019, 8.453], [5.412, 4.876, 8.324], [5.298, 0.313, 13.318], [0.419, 1.637, 9.84], [7.545, 4.883, 10.96], [1.871, 3.975, 7.007], [5.227, 1.677, 14.27], [6.883, 3.196, 6.043], [8.643, 6.861, 14.047], [4.357, 5.252, 13.215], [3.531, 8.483, 6.316], [3.724, 5.824, 11.841], [0.426, 2.668, 5.283], [2.573, 6.943, 11.781], [5.512, 3.273, 8.438], [0.095, 1.511, 8.271], [9.252, 6.765, 10.034], [9.033, 9.262, 18.784], [8.485, 6.683, 12.442], [10.001, 7.769, 14.318], [6.562, 4.777, 5.914], [1.869, 1.496, 18.432], [6.692, 10.072, 13.673], [8.412, 10.268, 9.247], [9.449, 0.382, 8.173], [4.343, 6.039, 6.238], [8.344, 2.953, 5.436], [6.211, 1.508, 10.712], [5.389, 2.653, 9.912], [2.441, 7.685, 13.209], [0.892, 5.282, 7.109], [4.426, 1.811, 6.196], [4.299, 2.592, 7.619], [5.72, 2.302, 5.348], [7.019, 1.616, 22.172], [0.073, 2.568, 18.462], [1.766, 0.473, 22.591], [0.126, 8.023, 18.555], [3.518, 1.623, 22.171], [5.046, 9.243, 18.887], [8.917, -0.007, 17.181], [1.763, 5.726, 22.599], [0.016, 2.876, 20.593], [8.766, 8.166, 22.54], [1.733, 6.965, 15.787], [8.868, 1.45, 18.757], [3.463, 2.68, 18.456], [5.271, 0.473, 22.594], [5.167, 4.23, 18.667], [6.806, 5.925, 17.275], [3.778, 1.327, 16.774], [7.158, 2.438, 18.52], [8.72, 4.042, 18.936], [0.013, 5.402, 20.784], [3.514, 6.876, 22.169], [1.849, 0.337, 16.486], [8.766, 9.534, 21.062], [8.71, 4.984, 16.969], [3.392, 8.03, 18.51], [5.309, 4.044, 15.848], [3.561, 2.751, 15.082], [10.08, 6.378, 17.584], [8.764, 5.724, 22.602], [0.015, 1.619, 22.172], [5.267, 9.538, 21.066], [5.231, 1.611, 18.751], [5.266, 5.729, 22.598], [1.774, 9.245, 18.931], [4.129, 6.484, 17.218], [1.745, 4.046, 18.958], [7.018, 0.151, 20.774], [5.265, 2.915, 22.546], [8.767, 2.911, 22.554], [1.765, 9.54, 21.063], [1.763, 8.168, 22.535], [0.015, 8.128, 20.582], [7.016, 6.874, 22.171], [0.015, 0.155, 20.776], [8.766, 4.284, 21.079], [7.025, 2.874, 20.593], [5.262, 8.169, 22.541], [8.201, 9.352, 15.779], [3.517, 8.129, 20.583], [2.919, 3.841, 16.748], [1.523, 5.306, 17.255], [3.316, 9.22, 16.819], [0.034, 3.943, 16.966], [5.177, -0.034, 17.364], [2.126, 1.441, 14.896], [7.021, 8.123, 20.584], [3.515, 5.401, 20.786], [3.325, 4.15, 13.776], [3.519, 0.154, 20.778], [5.266, 4.289, 21.076], [1.768, 2.914, 22.546], [5.545, 9.018, 15.772], [1.851, 6.713, 18.652], [8.664, 1.592, 14.905], [0.014, 6.876, 22.168], [0.04, 1.128, 16.875], [3.643, 8.088, 14.933], [8.765, 0.468, 22.592], [6.992, 0.739, 17.169], [7.018, 5.4, 20.785], [1.763, 4.287, 21.075], [3.518, 2.876, 20.589], [2.248, 9.697, 12.919], [1.682, 9.351, 14.827], [8.786, 5.657, 15.103], [0.208, 8.992, 16.7], [6.931, 2.709, 15.017], [8.052, 3.746, 13.5], [4.073, 9.783, 13.672], [1.217, 10.345, 11.602], [5.741, 4.498, 12.839], [9.447, 2.51, 13.709], [5.328, 5.175, 17.155]]}, "run_times": ["melt and quench of 2 cells with the learned potential PET-MAD, 64 runs (155 atoms): 1,816 to 5,618 s each on 4 vCPUs (AMD EPYC, Intel Xeon).", "r²SCAN relaxation, 128 runs (155 atoms): 90 to 798 s each on 16 vCPUs (AMD EPYC, Intel Xeon).", "HSE06 single point, 4 runs (155 atoms): 434 to 780 s each on 16 vCPUs (AMD EPYC)."]}